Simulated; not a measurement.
{"formula": "Mg2CoTa2O8", "space_group": "C2/c", "property": "lattice thermal conductivity", "of": {"temperature_K": 300}, "method": {"name": "the phonons' Boltzmann equation with three-phonon, four-phonon and isotope scattering but none by spins, and wave-like tunnelling between branches, on forces from r²SCAN+U", "program": "The DFT code, phono3py 4.13 and FourPhonon 1.3, with our own scripts for the force constants", "known_error": "In our test of r²SCAN near 300 K on 44 crystals that are bonded in three dimensions, it lay typically 13% above single crystals' measured values and 50% above polycrystals', and one in ten was off by a factor of 2. None of those was a metal or a magnet, or held hydrogen."}, "notes": ["The crystal is taken as perfectly ordered, and any mixing of its elements on one kind of site, as in a solid solution, would usually lower the conductivity, and greatly if their masses differ widely.", "The conductivity is a mean over directions, for the perfect lattice as it is at 0 K, whether or not that survives to this temperature.", "The force constants were fitted to the forces in 70 randomly displaced supercells, with Born charges found by perturbation theory with PBEsol+U, on the crystal as relaxed in that, with a U of 3.32 eV on Co.", "The forces are those of the ferromagnetic state that was calculated, at 0 K. Heat that the spins carry is left out, and so is their scattering of phonons. That scattering would lower the lattice's part, above all where the spins are disordered. In our test at 300 K, MnF₂, MnO and MnTe, and NiO and Fe₂O₃ with a U, came out at 0.7 to 1.4 times their measured conductivities, but Cr₂O₃ at 3.4 times.", "The strongest bonds set the cubic forces' share, which says little of a loosely held atom.", "The carriers' medians are weighted by the heat that each mode carries, and that of the free path needn't be the product of the other two. These medians follow whichever modes still carry the heat, so more scattering can raise them.", "Branches are counted from the lowest at each wavevector.", "The phonons' mesh has 210 wavevectors, and a listed mode's share of the heat is that of all its equivalent wavevectors together. The modes nearest Γ also stand for the longer waves that the mesh misses, so their shares, and those of the lowest frequencies, depend on the mesh.", "Tunnelling between branches is in the conductivity, and is left out of the shares of the heat and of the medians.", "The heat capacity and the diffusivity too are the vibrations' alone.", "Wavevectors q are in the reciprocal axes of the conventional cell.", "The values leave out spin–orbit coupling.", "The remaining notes are on the crystal's structure and ground state.", "In our tests on oxides, the gap in r²SCAN with a U missed measured ones by 0.5 eV on average, and was about as often too wide as too narrow.", "r²SCAN+U can choose the wrong magnetic order, or give one to a crystal that really has none."], "caution": "The crystal's structure or ground state is in some doubt; see the notes after the results.", "values": {"conductivity_W_per_m_K": 5.0, "conductivity_by_axis_W_per_m_K": {"a": 4.4, "b": 4.5, "c": 6.0}, "isotopically_pure_conductivity_W_per_m_K": 5.0, "conductivity_in_100_nm_grains_W_per_m_K": 3.5, "conductivity_by_axis_within_one_100_nm_grain_W_per_m_K": {"a": 2.7, "b": 3.4, "c": 4.2}, "frequency_below_which_heat_is_carried_in_100_nm_grains_cm-1": {"50%": 73, "90%": 347}, "percent_of_heat_by_the_lowest_three_branches_in_100_nm_grains": 59, "lattice_thermal_diffusivity_mm2_per_s": 1.8, "isochoric_heat_capacity_MJ_per_m3_K": 2.79, "heat_carriers": {"median_free_path_nm": 37, "median_speed_km_per_s": 2.7, "median_lifetime_ps": 13, "percent_of_heat_capacity_that_carries_half_the_heat": 0.62}, "frequency_below_which_heat_is_carried_cm-1": {"50%": 57, "90%": 263}, "percent_of_heat_by_frequency_cm-1": {"0 to 50": 43, "50 to 100": 35, "100 to 150": 6, "150 to 200": 3, "200 to 250": 2, "250 to 300": 3, "300 to 350": 2, "350 to 400": 2, "over 400": 5}, "percent_of_heat_by_branch": {"1": 26, "2": 26, "3": 19, "4": 3, "5": 5, "6": 2, "7 to 78": 19}, "modes_that_carry_the_most_heat": [{"branch": 3, "at": "q = (1/3, 0, 0)", "equivalent_wavevectors": 2, "frequency_cm-1": 35, "speed_km_per_s": 5.8, "lifetime_ps": 63, "percent_of_heat": 6.7}, {"branch": 2, "at": "q = (0, 0, 1/7)", "equivalent_wavevectors": 2, "frequency_cm-1": 32, "speed_km_per_s": 3.3, "lifetime_ps": 50, "percent_of_heat": 3.3}, {"branch": 1, "at": "q = (1/3, 0, 0)", "equivalent_wavevectors": 2, "frequency_cm-1": 17, "speed_km_per_s": 3.0, "lifetime_ps": 110, "percent_of_heat": 3.1}, {"branch": 3, "at": "q = (0, 0, 1/7)", "equivalent_wavevectors": 2, "frequency_cm-1": 57, "speed_km_per_s": 5.7, "lifetime_ps": 14, "percent_of_heat": 2.7}, {"branch": 2, "at": "q = (1/3, 1/5, 0)", "equivalent_wavevectors": 4, "frequency_cm-1": 41, "speed_km_per_s": 3.0, "lifetime_ps": 25, "percent_of_heat": 2.6}, {"branch": 1, "at": "q = (0, 0, 1/7)", "equivalent_wavevectors": 2, "frequency_cm-1": 27, "speed_km_per_s": 2.8, "lifetime_ps": 51, "percent_of_heat": 2.4}, {"branch": 1, "at": "q = (1/3, 0, 1/7)", "equivalent_wavevectors": 2, "frequency_cm-1": 33, "speed_km_per_s": 2.8, "lifetime_ps": 61, "percent_of_heat": 2.4}, {"branch": 2, "at": "q = (0, 1/5, 0)", "equivalent_wavevectors": 2, "frequency_cm-1": 38, "speed_km_per_s": 3.2, "lifetime_ps": 31, "percent_of_heat": 2.4}], "heat_capacity_weighted_anharmonic_linewidth_percent_of_frequency": 1.7, "cubic_forces_at_classical_thermal_displacements_percent_of_harmonic": 15, "four_phonon_percent_of_heat_carrying_phonons_scattering": 5, "tunnelling_percent_of_conductivity": 11}, "structure": {"cell": {"a": 18.88, "b": 5.942, "c": 5.146, "beta": 89.99}, "sites": [["Mg", "8f", 0.228, 0.1421, 0.2459], ["Co", "4e", 0, 0.1453, 0.25], ["Ta", "8f", 0.1154, 0.3344, 0.7444], ["O", "8f", 0.0585, 0.1251, 0.5884], ["O", "8f", 0.0705, 0.3895, 0.0805], ["O", "8f", 0.1864, 0.3968, 0.4558], ["O", "8f", 0.1909, 0.1456, 0.8823]], "relaxed_in": "r²SCAN+U (U = 2.3 eV on Co)", "starting_structure": "a calculated one from the Materials Project"}, "ground_state": {"method": "r²SCAN+U", "program": "dft", "energy_above_hull_meV_per_atom": 17, "magnetic_order": "ferromagnetic", "kind_of_order_is_decided_in_this_method": false}, "notes_on_the_results": {"notes": ["The conductivity would be 5% higher without four-phonon scattering, and unchanged in the relaxation-time approximation.", "Our own correction for the longest sound waves, which phono3py's mesh samples poorly, gives 13% of the conductivity.", "The grains' walls are taken to scatter every phonon. The conductivity in grains includes 0.55 W/(m K) of tunnelling, which was calculated again with the walls' scattering added to the modes' widths. The values by axis within one grain include tunnelling.", "Tunnelling isn't calculated again for the mean values without four-phonon scattering and with one isotope of each element, but is held at 0.55 W/(m K).", "By the fitted force constants, the lowest optical mode at Γ is 83 cm⁻¹, moving the atoms mostly along c, with 84% of its kinetic energy on Ta and 13% on O; and the lowest mode of the waves that double the cell, at the zone-boundary point q = (1, 0, 0), is 47 cm⁻¹, moving the atoms mostly along c, with 66% of its kinetic energy on Ta, 17% on O and 15% on Co. A mode can be low because its atoms are heavy, so these shares needn't show which atom is held most loosely.", "A separate calculation of its harmonic spectrum, by frozen waves, found no imaginary mode at its own wavevectors.", "The remaining notes are on the crystal's structure and ground state.", "The magnetic order is undecided, since the lowest states are too close to rank with confidence.", "The gap depends on the order: in r²SCAN+U and on the same k-points, another state, with opposed spins and no net moment, has a gap that is 0.10 eV wider."]}, "run_times": {"this_property": ["Drawing of randomly displaced supercells: 3 s on 4 vCPUs (AMD EPYC).", "r²SCAN+U single point, 74 runs (spin-polarised): from 18 s (78 atoms, 4 k-points) to 5.9 min (130 atoms, 4 k-points) on 16 vCPUs, summing to 92 min.", "PBEsol+U single point, 2 runs (26 atoms, 36 k-points, spin-polarised): 18 to 23 s each on 4 vCPUs (Intel Xeon).", "PBEsol+U single point (26 atoms, 128 k-points, spin-polarised): 21 s on 16 vCPUs (Intel Xeon).", "PBEsol+U search for the lowest filling of the orbitals (26 atoms, 15 k-points, spin-polarised, light settings): 3.7 min on 4 vCPUs (Intel Xeon).", "PBEsol+U relaxation (26 atoms, 36 k-points, spin-polarised, 6 steps): 18 s on 16 vCPUs (Intel Xeon).", "PBEsol+U single point with band energies, 3 runs (26 atoms, 128 k-points, spin-polarised): from 12 s (bands at 17 k-points) to 31 s (bands at 62 k-points) on 16 vCPUs, summing to 71 s.", "PBEsol+U DFPT permittivity and Born charges with their ground state (26 atoms, 60 k-points, 288-point k-mesh for the field's response in a reduced basis, spin-polarised): 9.3 min on 32 vCPUs (Intel Xeon).", "phono3py and FourPhonon, phonon Boltzmann transport with three-phonon scattering and randomly sampled four-phonon processes, after a fit of force constants to given forces (26 atoms, 210 three-phonon q-points): 6.2 min on 16 vCPUs (Intel Xeon).", "Together these used 32 vCPU-hours."]}}